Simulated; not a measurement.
{"formula": "Y8Si3PS4", "space_group": "R-3m", "property": "Bader charges", "method": {"name": "r²SCAN, with Bader's analysis of the density", "program": "our DFT code", "known_error": "In our tests on over 100 crystals, our DFT code's and VASP's mean charges of an element differed by 0.01 e in the median, and by about 0.3 e at most, in perchlorates, where our DFT code's match a calculation with all the electrons."}, "notes": ["A Bader charge is not an oxidation state: in a salt it's usually smaller, and in an alloy it also counts how the atoms share the space.", "Our own script averages the atoms' charges, and gives any maximum of the density on a bond between two like atoms of a non-metal or metalloid to those atoms.", "Electrons between the atoms, as in an electride, count as an atom's unless the density has a maximum there."], "values": {"mean_charges_e": {"Y": 1.78, "Si": -2.05, "P": -1.94, "S": -1.54}, "mean_basin_volumes_Å3": {"Y": 15.6, "Si": 32.8, "P": 30.9, "S": 29.0}}, "structure": {"cell": {"a": 8.055, "c": 19.754}, "sites": [["Y", "6c", 0, 0, 0.2488], ["Y", "18h", 0.1666, 0.8334, 0.5809], ["Si", "9d", 0.5, 0, 0.5], ["P", "3b", 0, 0, 0.5], ["S", "3a", 0, 0, 0], ["S", "9e", 0.5, 0, 0]], "relaxed_in": "r²SCAN", "starting_structure": "a calculated one from the Alexandria database"}, "ground_state": {"method": "r²SCAN", "program": "our DFT code", "energy_above_hull_meV_per_atom": 28, "magnetic_order": "none"}, "run_times": {"this_property": ["Our DFT code, r²SCAN single point with Bader charges (16 atoms, 700 k-points): 17 s on 16 vCPUs (AMD EPYC)."]}}